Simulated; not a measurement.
{"title": "A matched pair for the selective deposition of Mo: MoO₂Cl₂, with aniline as the inhibitor, on NH-covered TiN and on HfO₂", "precursor": "MoO₂Cl₂ [dichlorodioxomolybdenum]", "inhibitor": "aniline", "co-reactant": "H₂ [hydrogen]", "series": ["Selective deposition: MoO₂Cl₂ [dichlorodioxomolybdenum], after aniline, on two surfaces. The first is each member in turn, and the second is amorphous HfO₂ with 6.7 OH per nm²"], "method": "Plane-wave PAW DFT, on periodic slabs. Learned potentials quenched any glass and proposed the poses and paths, and r²SCAN+rVV10 refined the lowest, so it gives the structures, bond lengths and charges. The other functionals' energies are single points on those structures, with hybrids only where the slab has a gap. A lower pose or path may exist, and only a few sorts of first reaction were searched. On a layer those were up to three sorts at what is left of the surface, and one attack on the inhibitor.", "known_errors": "Such calculations failed our test of whether they predict a measured selectivity. A kinetic rule, which we fixed beforehand, turned their energies into a call of growth on one surface, on the other, or with no selectivity. It was right for 22 of 50 published cases (44%), where always saying “no selectivity” is right for 25. Of the 25 selective cases it got 6 and had 3 backwards, and it called 9 of the other 25 selective. Where all the functionals agreed it was right for 19 of 38. On 24 further cases it got 11, as does that same guess. This tests the slabs, the energies and that rule together, and says nothing of any one energy's accuracy. The simpler comparisons of rates that are given here weren't tested themselves, and neither they nor the methods' agreement should be read as a forecast of whether or where a film grows. Each surface is one small, ideal patch, which is taken to stay as it is. A rate is that of the most reactive site that was found, however scarce, so a face with few such sites can seem as reactive as one with many. Steps, grain boundaries, dirt, later reactions, the precursor's decomposition in the gas and the growth of nuclei are left out, so a ratio of first steps' rates isn't a film's selectivity. This method's transition states missed our check against measurements: r²SCAN+rVV10 put 18 of 19, mostly of small molecules on silicon and metals, lower against the gas than experiments do, and was off by 0.38 eV on average (76% of their mean size, or 3.7 decades in a rate at 250 °C), and rev-vdW-DF2 by 0.30 eV (59%). A second check judged r²SCAN+rVV10's mean errors by pass marks that we fixed beforehand. Its measurements are mostly of small molecules, and its desorptions mostly of weakly bound ones, near 200 K. The 55 free-energy barriers to desorption from metals were 22% off, mostly too high, which passes, but is no better than guessing one value for all (rev-vdW-DF2 was 30% off, mostly too low, and misses). Without Au and Ag r²SCAN+rVV10's error is 32%, which would miss. The 31 on bare oxides and graphite were 18% off, which passes (rev-vdW-DF2 was 29% off, and misses). The 20 prefactors of desorption were 1.5 decades off, mostly too high, which only just passes, but is no better than guessing one value for all. The 16 free-energy barriers to a first reaction on metals were 26% off, mostly too low, which misses (rev-vdW-DF2 was 26% off, mostly too low, and misses). The 14 free-energy barriers to a layer's decomposition on metals were 51% off, mostly too high, which misses, and is no better than guessing one value for all (rev-vdW-DF2 was 50% off, and misses). The worst was four times too high, in a perfect layer that left its fragments no free site, and 3 more layers gave no value. The 10 chances that a precursor reacts at a collision were 4.2 decades off, too high in 8, which misses, and is no better than guessing one value for all (rev-vdW-DF2 was 4.0 decades off, too high in 8, and misses). About half of those references are our estimates from the dose that saturates a face, whereas the calculation is for its best site. The 12 chances that H₂ or CH₄ reacts at a collision with a metal were 1.6 decades off, too high in 12, which passes (rev-vdW-DF2 was 1.0 decades off, too high in 10, and passes). The 43 full layers' densities were 27% off, which misses. On metals the outcome was right for 42 of 43 molecules that react on heating, and 18 of 27 that leave whole, which misses. Another 5 of its slowest cases hadn't ended. No rate was checked for a precursor of Mo, Ru or Hf, on a native oxide, or for any precursor on a layer.", "definitions": "Energies are electronic ones, in eV, with no zero-point term. A binding energy, a top and a reaction energy count from the surface and the molecule apart, and are negative where they lie lower. A reaction's top is its highest saddle, or what stands in for one, and its products may lie higher still. Its barrier is that top above the whole molecule's bound state, as it's given. No barrier was searched between that state and the gas or a path's start, so the desorption barrier is taken as the binding's size. A reaction's values are those of the site where its path was followed, and its product may lie lower at another. A table of the fastest reaction's rates takes each method's own fastest at each temperature. But on a layer each reaction's way in from the gas was followed too, and gives the top where it's the harder step. A layer's loss counts from the intact layer, with any co-reactant apart. It's that of one of the better-held molecules, so a weaker one may go sooner, and the last ones later. A method that has no value for it is given r²SCAN+rVV10's in the fates. Those and the uptakes are a freshly dosed layer's, before any co-reactant. A star marks what is bound to the surface, and ·H a molecule or ligand that has taken up a hydrogen.", "rates": {"about": "Rates are by transition-state theory, from each named method's energies on r²SCAN+rVV10's structures, with a value for each temperature. The spread is the range of the methods' logarithms. rev-vdW-DF2 and optB88-vdW are close kin, so their agreement shows little. Gases are ideal, with their translation, rigid rotation, symmetry number and spin. Calculated vibrations are r²SCAN+rVV10's harmonic ones, of the whole molecule and of the surface's light atoms that it engages. A small imaginary one counts as real, and any under 50 cm⁻¹ is raised to that. Vibrations from the clean face are r²SCAN+rVV10's harmonic ones for the same sort of state without the inhibitor, so they leave out any entropy that crowding takes. Estimated vibrations come from a rule of ours, which turns a gas's rigid motions into soft vibrations and is fitted to calculated ones, so their prefactors are only typical ones. On 919 calculated states, most of them outside that fit, it misses the free energy's thermal part by 12% on average (about 13-fold in a rate at 280 °C), and by far more with bulky ligands, so it's shifted to match a like calculated state where there is one. Every site is taken to cover 0.2 nm², to match the calculated one, to ignore its neighbours and to trap each molecule that strikes it while it's empty. Desorption follows from that by detailed balance. “At once” marks a constant over kT/h, about 10¹³ s⁻¹, where this theory fails and no spread is given. A reaction's rate is how fast an unreacted site is converted for good, if that were its only reaction. A product can fall back until its by-product leaves, or until a further step uses it up, which is assumed to take a second. Only the time that a site spends unreacted is counted, so a rate can exceed that step's. A layer's group that leaves as a molecule counts as lost only once it's in the gas. The rate includes the wait for a molecule, so it can't exceed the collisions, and methods that all reach that limit may still differ on the barrier. Tunnelling, other conformers and a weakly bound molecule's free gliding are left out, so the spread isn't the whole error. These are single steps on an ideal face, and not rates of growth.", "celsius": [250, 400, 550], "pressures_Pa": {"precursor": 10, "inhibitor": 100, "co-reactant": 100}}, "surfaces": {"NH-covered TiN": {"is": "TiN(111), with a full layer of NH in the places of the next N", "note": "The full, ordered layer is an idealised ending.", "work_function_eV": {"r²SCAN+rVV10": 2.49}}, "HfO₂": {"is": "amorphous HfO₂ with 6.7 OH per nm²", "note": "This is one patch of 1.2 nm² of one glass, whose sites differ from each other and from other patches'.", "slab's_band_edges_from_the_vacuum_eV": {"r²SCAN+rVV10": {"highest_filled": -5.69, "lowest_empty": -1.4}, "HSE06-D3(BJ)": {"highest_filled": -6.39, "lowest_empty": -1.07}}}}, "precursor_on_the_clean_surfaces": {"NH-covered TiN": {"cell": "0.93 nm², 120 atoms before the gas, 3×3 k-points and 540 eV", "doubts": ["Some of these results are doubtful; see the notes after them."], "whole_molecule": {"held_by": "its charge, as an ion, with 2 hydrogen bonds between its O and the face's H and 1 hydrogen bond between its Cl and the face's H", "shortest_distances_Å": {"its O to the face's H": 2.18, "its Cl to the face's H": 2.59}, "bader_charge_of_the_bound_molecule_e": -0.63, "binding_energy_eV": {"r²SCAN+rVV10": -1.15, "rev-vdW-DF2": -0.91, "optB88-vdW": -1.08, "spread": "0.24 eV (21%)"}, "vibrations": "calculated", "desorption": {"log10_prefactor_per_second_at_400_C": 15.8, "log10_rate_constant_per_second": {"r²SCAN+rVV10": [6.0, 8.2, 9.5], "rev-vdW-DF2": [8.3, 10.0, 11.0], "optB88-vdW": [6.7, 8.7, 10.0], "spread": [2.3, 1.8, 1.5]}}}, "fastest_reaction_by_r²SCAN+rVV10_at_400_C": {"equation": "N–H* + MoO₂Cl₂ → N–MoO₂Cl* + HCl", "sort": "exchange of its Cl with the face's N–H", "lengths_at_its_top_Å": {"N–H, parting": 1.52, "H–Cl, forming": 1.52, "Mo–N, forming": 1.97}, "reaction_energy_with_the_by_product_in_the_gas_eV": {"r²SCAN+rVV10": -0.97, "rev-vdW-DF2": -0.87, "optB88-vdW": -0.95, "spread": "0.10 eV (10%)"}, "desorption_barrier_of_the_by_product_eV": {"r²SCAN+rVV10": 0.25, "rev-vdW-DF2": 0.21, "optB88-vdW": 0.26, "spread": "0.05 eV (20%)"}, "vibrations": "calculated", "log10_prefactor_per_second_at_400_C": 11.4}, "other_reactions": [{"equation": "N–H* + MoO₂Cl₂ → N–MoOCl₂(OH)*", "doubts": ["Some of these results are doubtful; see the notes after them."], "r²SCAN+rVV10": {"reaction_energy_eV": -1.49}, "notes_on_the_results": {"doubts": ["At 400 °C its product mostly falls back.", "Its reaction energy is that of a lower form of the product, to which no way was calculated."]}}], "notes_on_the_results": {"doubts": ["The bound molecule is an ion, with a Bader charge of -0.6 e and no bond to the face. Its periodic images repel it, so a lone one would bind more strongly."]}}, "HfO₂": {"cell": "1.19 nm², 105 atoms before the gas, 1×1 k-points and 540 eV", "doubts": ["Some of these results are doubtful; see the notes after them."], "whole_molecule": {"held_by": "2 bonds between its Mo and the face's O, 1 bond between its O and the face's Hf, 1 hydrogen bond between its Cl and the face's H and 1 hydrogen bond between its O and the face's H", "shortest_distances_Å": {"its Mo to the face's O": 2.07, "its O to the face's Hf": 2.21, "its Cl to the face's H": 2.14}, "its_most_stretched_bond": "Mo–Cl, by 9%", "bader_charge_of_the_bound_molecule_e": -0.22, "binding_energy_eV": {"r²SCAN+rVV10": -1.92, "rev-vdW-DF2": -1.5, "optB88-vdW": -1.7, "HSE06-D3(BJ)": -1.88, "ωB97M-V": -1.86, "spread": "0.42 eV (22%)"}, "vibrations": "calculated", "desorption": {"log10_prefactor_per_second_at_400_C": 18.1, "log10_rate_constant_per_second": {"r²SCAN+rVV10": [0.8, 4.7, 7.1], "rev-vdW-DF2": [4.8, 7.8, 9.7], "optB88-vdW": [3.0, 6.4, 8.5], "HSE06-D3(BJ)": [5.0, 7.4], "ωB97M-V": [1.4, 5.1, 7.5]}}}, "fastest_reaction_by_r²SCAN+rVV10_at_400_C": {"equation": "O–H* + MoO₂Cl₂ → O–MoO₂Cl* + HCl", "doubts": ["Some of these results are doubtful; see the notes after them."], "sort": "exchange of its Cl with the face's O–H", "lengths_at_its_top_Å": {"O–H, parting": 1.37, "H–Cl, forming": 1.44, "Mo–O, forming": 1.89}, "reaction_energy_with_the_by_product_in_the_gas_eV": {"r²SCAN+rVV10": -1.02, "rev-vdW-DF2": -0.77, "optB88-vdW": -0.89, "HSE06-D3(BJ)": -1.1, "ωB97M-V": -1.01, "spread": "0.33 eV (32%)"}, "the_same_with_the_product_settled_to_a_lower_form_which_the_rates_do_not_use_eV": {"r²SCAN+rVV10": -1.22, "rev-vdW-DF2": -0.93, "optB88-vdW": -1.05, "HSE06-D3(BJ)": -1.31, "ωB97M-V": -1.21, "spread": "0.38 eV (31%)"}, "desorption_barrier_of_the_by_product_eV": {"r²SCAN+rVV10": 0.36, "rev-vdW-DF2": 0.33, "optB88-vdW": 0.36, "HSE06-D3(BJ)": 0.38, "ωB97M-V": 0.28, "spread": "0.10 eV (28%)"}, "vibrations": "calculated", "log10_prefactor_per_second_at_400_C": 12.4, "notes_on_the_results": {"doubts": ["An approximate top stands in for its transition state, so its rate is rough.", "Its top is a saddle that a separate search of ours found, and wasn't converged again here."]}}, "other_reactions": [{"equation": "MoO₂Cl₂ → MoO₂Cl* + Cl*", "doubts": ["Some of these results are doubtful; see the notes after them."], "r²SCAN+rVV10": {"reaction_energy_eV": -1.87}, "notes_on_the_results": {"doubts": ["At 400 °C its product mostly falls back.", "One of its bonds parts where no saddle was located, so its saddle is that of another stage.", "Its saddle is very loose, or another motion's."]}}, {"equation": "O–H* + MoO₂Cl₂ → O–MoOCl₂(OH)*", "doubts": ["Some of these results are doubtful; see the notes after them."], "r²SCAN+rVV10": {"reaction_energy_eV": -1.96}, "notes_on_the_results": {"doubts": ["At 400 °C its product mostly falls back.", "Its reaction energy is that of a lower form of the product, to which no way was calculated."]}}], "notes_on_the_results": {"doubts": ["D3's coefficients for Mo switch near these structures, by a step of about 0.09 eV for each such atom, so HSE06-D3(BJ)'s values are less sure."]}}}, "inhibitor_on_the_clean_surfaces": {"NH-covered TiN": {"cell": "0.93 nm², 120 atoms before the gas, 3×3 k-points and 540 eV", "whole_molecule": {"held_by": "no bond or hydrogen bond, going by distances", "shortest_distances_Å": {"its C to the face's H": 2.58}, "bader_charge_of_the_bound_molecule_e": 0.01, "binding_energy_eV": {"r²SCAN+rVV10": -0.6, "rev-vdW-DF2": -0.5, "optB88-vdW": -0.66, "spread": "0.16 eV (27%)"}, "vibrations": "calculated", "desorption": {"log10_prefactor_per_second_at_400_C": 16.1, "log10_rate_constant_per_second": {"r²SCAN+rVV10": [11.7, 12.7, "at once"], "rev-vdW-DF2": [12.7, "at once", "at once"], "optB88-vdW": [11.1, 12.2, 12.9], "spread": [1.6, null, null]}}}, "reactions": "None was found, of the sorts that are searched."}, "HfO₂": {"cell": "1.19 nm², 105 atoms before the gas, 1×1 k-points and 540 eV", "whole_molecule": {"held_by": "1 bond between its N and the face's Hf and 1 hydrogen bond between its H and the face's O", "shortest_distances_Å": {"its N to the face's Hf": 2.45, "its H to the face's O": 1.93}, "bader_charge_of_the_bound_molecule_e": 0.05, "binding_energy_eV": {"r²SCAN+rVV10": -1.4, "rev-vdW-DF2": -1.18, "optB88-vdW": -1.42, "HSE06-D3(BJ)": -1.54, "ωB97M-V": -1.5, "spread": "0.36 eV (26%)"}, "vibrations": "calculated", "desorption": {"log10_prefactor_per_second_at_400_C": 18.1, "log10_rate_constant_per_second": {"r²SCAN+rVV10": [6.0, 8.7, 10.4], "rev-vdW-DF2": [8.1, 10.3, 11.7], "optB88-vdW": [5.8, 8.6, 10.3], "HSE06-D3(BJ)": [4.7, 7.7, 9.6], "ωB97M-V": [5.1, 8.0, 9.8], "spread": [3.4, 2.6, 2.1]}}}, "fastest_reaction_by_r²SCAN+rVV10_at_400_C": {"equation": "OH* + aniline → NHPh* + H₂O", "sort": "condensation of its N–H with the face's O–H group", "lengths_at_its_top_Å": {"N–H, parting": 1.44, "H–O, forming": 1.11, "Hf–N, forming": 2.28}, "barrier_eV": {"r²SCAN+rVV10": 1.07, "rev-vdW-DF2": 1.0, "optB88-vdW": 1.08, "HSE06-D3(BJ)": 1.08, "ωB97M-V": 1.2, "spread": "0.20 eV (19%)"}, "top_eV": {"r²SCAN+rVV10": -0.33, "rev-vdW-DF2": -0.18, "optB88-vdW": -0.34, "HSE06-D3(BJ)": -0.45, "ωB97M-V": -0.29, "spread": "0.27 eV (82%)"}, "reaction_energy_with_the_by_product_in_the_gas_eV": {"r²SCAN+rVV10": 0.28, "rev-vdW-DF2": 0.39, "optB88-vdW": 0.29, "HSE06-D3(BJ)": 0.1, "ωB97M-V": 0.25, "spread": "0.29 eV (104%)"}, "desorption_barrier_of_the_by_product_eV": {"r²SCAN+rVV10": 0.63, "rev-vdW-DF2": 0.58, "optB88-vdW": 0.65, "HSE06-D3(BJ)": 0.58, "ωB97M-V": 0.6, "spread": "0.07 eV (11%)"}, "vibrations": "calculated", "log10_prefactor_per_second_at_400_C": 13.3}, "log10_rate_of_the_fastest_reaction_per_site_per_second": {"r²SCAN+rVV10": [2.0], "rev-vdW-DF2": [0.3, 1.0, 1.2], "optB88-vdW": [1.1, 1.8, 2.0], "HSE06-D3(BJ)": [2.4, 3.2, 2.9], "ωB97M-V": [1.2, 2.0]}, "other_reactions": [{"equation": "aniline → aniline*, which only swaps a proton with the face", "doubts": ["Some of these results are doubtful; see the notes after them."], "r²SCAN+rVV10": {"reaction_energy_eV": -1.37}, "notes_on_the_results": {"doubts": ["At 400 °C its product mostly falls back.", "Its saddle is very loose, or another motion's.", "Bonds other than its own changed too, and the energies include that.", "Its product is the whole molecule again, so its energy is no scission's, and its rate is only that of the swap."]}}]}}, "inhibitor_layers": {"NH-covered TiN": {"no_layer": "No layer was built, since by r²SCAN+rVV10 the whole molecule leaves within a second even at 100 °C, and no reaction that was found would leave a lasting product within an hour at 1 kPa and up to 400 °C."}, "HfO₂": {"form": "a layer of C₆H₆N from aniline, held by N–Hf bonds, in place of some of the face's OH (aniline + OH* → C₆H₆N* + H₂O)", "molecules_in_the_cell": 5, "molecules_per_nm2": 4.2, "height_Å": 4.2, "bonds_to_the_face": {"N–Hf": {"for_each_molecule": 1.6, "mean_Å": 2.26}}, "share_of_the_face_hidden_from_above": 0.95, "widest_opening_from_above_Å": 1.2, "widest_opening_with_one_missing_Å": 2.3, "face's_protons_left_in_the_cell": {"O–H": 3}, "energy_of_adding_the_first_eV": {"r²SCAN+rVV10": 0.23, "rev-vdW-DF2": 0.34, "optB88-vdW": 0.24, "HSE06-D3(BJ)": 0.04, "ωB97M-V": 0.19, "spread": "0.30 eV (130%)"}, "loss_by_heat": {"equation": "C₆H₆N* + H* → aniline", "doubts": ["Some of these results are doubtful; see the notes after them."], "top_eV": {"r²SCAN+rVV10": 0.67, "rev-vdW-DF2": 0.63, "optB88-vdW": 0.62, "HSE06-D3(BJ)": 0.66, "ωB97M-V": 0.67, "spread": "0.05 eV (7%)"}, "reaction_energy_with_the_by_product_in_the_gas_eV": {"r²SCAN+rVV10": 1.11, "rev-vdW-DF2": 0.84, "optB88-vdW": 1.06, "HSE06-D3(BJ)": 1.26, "ωB97M-V": 1.13, "spread": "0.42 eV (38%)"}, "vibrations": "calculated and estimated", "log10_rate_per_molecule_per_second": {"r²SCAN+rVV10": [4.8, 7.6, 9.0], "rev-vdW-DF2": [6.7, 8.4, 9.4], "optB88-vdW": [4.2, 7.2, 9.0], "HSE06-D3(BJ)": [3.6, 6.8, 8.6], "ωB97M-V": [3.7, 6.9, 8.7], "spread": [3.1, 1.6, 0.8]}, "notes_on_the_results": {"doubts": ["A stretch of its way has no located saddle, and a higher one may lie there.", "Its top has no imaginary vibration among the atoms that were moved, so it's very flat, or needs more of the face to move.", "The layer is crowded, in that its weakest molecule gains 0.5 eV less than a lone one in r²SCAN+rVV10. Any one molecule's loss can relieve that, so a fast loss may only thin the layer."]}}, "loss_by_H₂": {"equation": "C₆H₆N* + H₂ → aniline + H*", "doubts": ["Some of these results are doubtful; see the notes after them."], "top_eV": {"r²SCAN+rVV10": 0.98, "rev-vdW-DF2": 1.0, "optB88-vdW": 1.02, "HSE06-D3(BJ)": 0.96, "ωB97M-V": 1.02, "spread": "0.06 eV (6%)"}, "reaction_energy_with_the_by_product_in_the_gas_eV": {"r²SCAN+rVV10": 1.56, "rev-vdW-DF2": 1.39, "optB88-vdW": 1.67, "HSE06-D3(BJ)": 1.59, "ωB97M-V": 1.56, "spread": "0.28 eV (18%)"}, "vibrations": "calculated", "log10_rate_per_molecule_per_second": {"r²SCAN+rVV10": [-6.9, -4.4, -3.0], "rev-vdW-DF2": [-6.7, -4.5, -3.0], "optB88-vdW": [-7.7, -4.7, -3.2], "HSE06-D3(BJ)": [-6.9, -4.2, -2.8], "ωB97M-V": [-7.1, -4.7, -3.2], "spread": [1.0, 0.5, 0.4]}, "notes_on_the_results": {"doubts": ["A path with a saddle 0.15 eV lower was passed over, for its poorer product or its other stages.", "The layer is crowded, in that its weakest molecule gains 0.5 eV less than a lone one in r²SCAN+rVV10. Any one molecule's loss can relieve that, so a fast loss may only thin the layer."]}}, "notes_on_the_results": {"doubts": ["At 200 °C, with the inhibitor at 100 Pa and what it gives off at 0.1 Pa, this layer's free energy is about 1.2 eV a cell above that of the clean face, by r²SCAN+rVV10 and a lone molecule's thermal terms. So it would fill only with more of the inhibitor, or less of that gas."]}}}, "precursor_on_a_full_layer": {"HfO₂": {"note": "These take the layer as given, though r²SCAN+rVV10 doesn't show it to stay at 250 or 400 or 550 °C.", "cell": "1.19 nm², with 160 atoms in the slab and its layer, 1×1 k-points and a cutoff of 540 eV", "doubts": ["Some of these results are doubtful; see the notes after them."], "not_searched": ["The clean face's reaction O–H* + MoO₂Cl₂ → O–MoOCl₂(OH)* wasn't searched here."], "whole_molecule": {"held_by": "hydrogen bonding of its O to an inhibitor's H", "shortest_distances_Å": {"its O to an inhibitor's H": 2.2}, "height_of_its_Mo_above_the_undisturbed_layer's_highest_heavy_atom_Å": -0.7, "bader_charge_of_the_bound_molecule_e": -0.09, "binding_energy_eV": {"r²SCAN+rVV10": -0.51, "rev-vdW-DF2": -0.35, "optB88-vdW": -0.58, "HSE06-D3(BJ)": -0.58, "spread": "0.23 eV (45%)"}, "vibrations": "estimated", "desorption": {"log10_rate_constant_per_second": {"r²SCAN+rVV10": [12.8, "at once", "at once"], "rev-vdW-DF2": ["at once", "at once", "at once"], "optB88-vdW": [12.2, "at once", "at once"], "HSE06-D3(BJ)": [12.2, "at once", "at once"]}}}, "fastest_reaction_by_r²SCAN+rVV10_at_400_C": {"doubts": ["Some of these results are doubtful; see the notes after them."], "sort": "exchange of its Cl with the face's O–H", "lengths_at_its_top_Å": {"O–H, parting": 1.41, "H–Cl, forming": 1.42, "Mo–O, forming": 1.82}, "barrier_eV": {"r²SCAN+rVV10": 0.57, "rev-vdW-DF2": 0.69, "optB88-vdW": 0.66, "HSE06-D3(BJ)": 0.83, "spread": "0.26 eV (46%)"}, "top_eV": {"r²SCAN+rVV10": 0.05, "rev-vdW-DF2": 0.34, "optB88-vdW": 0.08, "HSE06-D3(BJ)": 0.24, "spread": "0.29 eV"}, "reaction_energy_with_the_by_product_in_the_gas_eV": {"r²SCAN+rVV10": 0.06, "rev-vdW-DF2": 0.25, "optB88-vdW": 0.05, "HSE06-D3(BJ)": 0.14, "spread": "0.20 eV"}, "vibrations": "calculated and from the clean face and estimated", "log10_prefactor_per_second_at_400_C": 10.7, "notes_on_the_results": {"doubts": ["Its saddle wasn't followed down to the reactants and the products.", "In the learned potential its products didn't keep the equation's bonds while they lay together on the surface, so only their energy apart is given.", "Other bonds changed too, or an inhibitor was pushed up, and the energies include that."]}}, "log10_rate_of_the_fastest_reaction_per_site_per_second": {"r²SCAN+rVV10": [-2.1, -2.1, -2.0], "rev-vdW-DF2": [-4.9, -4.2, -3.8], "optB88-vdW": [-2.4, -2.3, -2.2], "HSE06-D3(BJ)": [-4.0, -3.5, -3.2], "spread": [2.8, 2.1, 1.8]}, "other_reactions": [{"doubts": ["Some of these results are doubtful; see the notes after them."], "notes_on_the_results": {"doubts": ["At 400 °C its product mostly falls back.", "Its saddle wasn't followed down to the reactants and the products."]}}, {"doubts": ["Some of these results are doubtful; see the notes after them."], "r²SCAN+rVV10": {"top_eV": 0.21, "reaction_energy_with_the_by_product_in_the_gas_eV": -0.16}, "notes_on_the_results": {"doubts": ["Its saddle wasn't followed down to the reactants and the products.", "Its saddle is so flat that the precursor's and the reacting atoms' vibrations show no unstable mode, so it may be only a shoulder.", "Other bonds changed too, or an inhibitor was pushed up, and the energies include that."]}}], "notes_on_the_results": {"doubts": ["D3's coefficients for Mo switch near these structures, by a step of about 0.15 eV for each such atom, so HSE06-D3(BJ)'s values are less sure."]}}}, "precursor_on_a_layer_with_one_molecule_missing": {"HfO₂": {"note": "These take the layer as given, though r²SCAN+rVV10 doesn't show it to stay at 250 or 400 or 550 °C.", "cell": "1.19 nm², with 149 atoms in the slab and its layer, 1×1 k-points and a cutoff of 540 eV", "doubts": ["Some of these results are doubtful; see the notes after them."], "not_searched": ["The clean face's reaction O–H* + MoO₂Cl₂ → O–MoOCl₂(OH)* wasn't searched here.", "The products of scission of its Mo–Cl bond were only the bound precursor, with a bridging ligand."], "whole_molecule": {"held_by": "bonding of its Mo to the face's O, bonding of its O to the face's Hf and bonding of its Cl to the face's Hf", "shortest_distances_Å": {"its Mo to the face's O": 2.04, "its O to the face's Hf": 2.38}, "height_of_its_Mo_above_the_undisturbed_layer's_highest_heavy_atom_Å": -4.0, "bader_charge_of_the_bound_molecule_e": -0.22, "binding_energy_eV": {"r²SCAN+rVV10": -1.29, "rev-vdW-DF2": -0.87, "optB88-vdW": -1.14, "HSE06-D3(BJ)": -1.29, "spread": "0.42 eV (33%)"}, "vibrations": "estimated", "desorption": {"log10_prefactor_per_second_at_400_C": 18.3, "log10_rate_constant_per_second": {"r²SCAN+rVV10": [6.0, 8.7, 10.5], "rev-vdW-DF2": [10.0, 11.9, 13.0], "optB88-vdW": [7.4, 9.8, 11.4], "HSE06-D3(BJ)": [6.0, 8.8, 10.5], "spread": [4.0, 3.2, 2.5]}}}, "fastest_reaction_by_r²SCAN+rVV10_at_400_C": {"doubts": ["Some of these results are doubtful; see the notes after them."], "sort": "exchange of its Cl with the face's O–H", "lengths_at_its_top_Å": {"O–H, parting": 1.4, "H–Cl, forming": 1.44, "Mo–O, forming": 1.89}, "barrier_eV": {"r²SCAN+rVV10": 1.26, "rev-vdW-DF2": 1.03, "optB88-vdW": 1.05, "HSE06-D3(BJ)": 1.28, "spread": "0.25 eV (20%)"}, "top_eV": {"r²SCAN+rVV10": -0.03, "rev-vdW-DF2": 0.16, "optB88-vdW": -0.09, "HSE06-D3(BJ)": -0.01, "spread": "0.25 eV"}, "reaction_energy_with_the_by_product_in_the_gas_eV": {"r²SCAN+rVV10": -0.41, "rev-vdW-DF2": -0.22, "optB88-vdW": -0.4, "HSE06-D3(BJ)": -0.64, "spread": "0.42 eV (102%)"}, "vibrations": "calculated and from the clean face and estimated", "log10_prefactor_per_second_at_400_C": 13.2, "notes_on_the_results": {"doubts": ["Its own way in had a hump, which isn't counted, since in the learned potential another pose gets to the face more easily. No path between the two was searched.", "In DFT its products didn't keep the equation's bonds while they lay together on the surface, so only their energy apart is given.", "Other bonds changed too, or an inhibitor was pushed up, and the energies include that."]}}, "log10_rate_of_the_fastest_reaction_per_site_per_second": {"r²SCAN+rVV10": [-0.7, -0.8, -0.9], "rev-vdW-DF2": [-2.5, -2.2, -2.0], "optB88-vdW": [-0.1, -0.3, -0.5], "HSE06-D3(BJ)": [-0.9, -1.0, -1.0], "spread": [2.4, 1.5]}, "notes_on_the_results": {"doubts": ["Other bonds changed too, or an inhibitor was pushed up, and the energies include that.", "D3's coefficients for Mo switch near these structures, by a step of about 0.14 eV for each such atom, so HSE06-D3(BJ)'s values are less sure."]}}}, "comparison": {"about": "These are calculated steps on ideal slabs, and no forecast of whether or where a film grows, even where the methods agree. A rule that we built on such steps called 22 of 50 published cases of selective deposition rightly (44%), where always saying “no selectivity” gets 25. What follows comes from the same states as the rates above. The precursor's uptake is how often an empty site gains it for at least a second. Where the bound molecule stays that long, every collision is assumed to count, less any that a calculated saddle before that state turns back. Otherwise it's the collisions times the chance of its likeliest reaction that leaves its central atom there. It has a range where a product can fall back or carry that atom off, or where the whole molecule, if it ignored its neighbours, would fill most sites but leaves within a second, as the further step that uses that state up takes a second or no time. Where r²SCAN+rVV10 has a by-product leave within that second, its calculated exit is the further step, and gives no range. By our own criterion the inhibitor stays where a lone molecule takes the layer's form within 100 s at 100 Pa, and then can't return to the gas within a second. A form that loses an H to a metal, or an acidic one to a bare metallic nitride's N or a metal's adsorbed O (whose hop to the metal is assumed), stays instead unless it's over 0.2 eV uphill in free energy, with that H adsorbed or gone as H₂ at 0.1 Pa, and always where we lack the H's energy. The layer is then taken to be complete, unless heat removes one of its molecules, or takes one over the top of a scission on a metal (other than a β hydrogen's), within a second, which may only thin it, and the precursor then has no rate. Nor has it where a form that wouldn't last crosses such a top, or loses one of two fragments other than H, sooner than it returns to the gas. Otherwise, where no form stays the surface is taken to be clean, though a few molecules may still break there, and where only another form does, whose layer wasn't calculated, the precursor has no rate. A layer is full by our own cut-off on what a further molecule gains, and a missing molecule's site is as it was before the inhibitor came. Further bonds, cross-links and reactions of a molecule's leftover ligands are left out, and only a few sorts of loss were searched. A form that has given off a by-product is assumed not to return, though on a hydroxylated oxide it might, by taking a neighbouring OH's proton.", "the_inhibitor's_fate": {"NH-covered TiN": {"r²SCAN+rVV10": ["doesn't stay", "doesn't stay", "doesn't stay"], "rev-vdW-DF2": ["doesn't stay", "doesn't stay", "doesn't stay"], "optB88-vdW": ["doesn't stay", "doesn't stay", "doesn't stay"]}, "HfO₂": {"r²SCAN+rVV10": ["thins or decomposes", "thins or decomposes", "thins or decomposes"], "rev-vdW-DF2": ["thins or decomposes", "thins or decomposes", "thins or decomposes"], "optB88-vdW": ["thins or decomposes", "thins or decomposes", "thins or decomposes"], "HSE06-D3(BJ)": ["thins or decomposes", "thins or decomposes", "thins or decomposes"], "ωB97M-V": ["thins or decomposes", "thins or decomposes", "thins or decomposes"]}}, "log10_of_the_precursor's_uptake_on_NH-covered TiN_over_that_on_HfO₂": {"without the inhibitor": {"r²SCAN+rVV10": ["-4.4 to -0.4", "-5.6 to -1.0", "-5.3 to -1.5"], "rev-vdW-DF2": ["-7.1 to -4.0", "-6.5 to -3.9", "-6.0 to -3.8"], "optB88-vdW": ["-6.3 to -2.3", "-5.9 to -2.6", "-5.6 to -2.8"], "spread": [3.6, 2.9, 2.3]}}, "at_400_C": {"the inhibitor": "By r²SCAN+rVV10, on NH-covered TiN the inhibitor doesn't stay, and on HfO₂ it thins or decomposes. On HfO₂ heat removes a better-held molecule of the layer in very roughly 10^-8 s (C₆H₆N* + H* → aniline, +1.1 eV). What that leaves can differ from the calculated gap.", "without the inhibitor": "By r²SCAN+rVV10, on NH-covered TiN the precursor is taken up by reacting (N–H* + MoO₂Cl₂ → N–MoO₂Cl* + HCl), at about 10^-1 s⁻¹, or at about 10^3 s⁻¹ if the product of another path (N–H* + MoO₂Cl₂ → N–MoOCl₂(OH)*), which can fall back, is used up at once. On HfO₂ the precursor is taken up by reacting (O–H* + MoO₂Cl₂ → O–MoO₂Cl* + HCl), at very roughly 10^4 s⁻¹. On HfO₂ the top is approximate, so the rate is rough. Its calculated uptake is at least tenfold faster on HfO₂ by all 3 methods."}}}